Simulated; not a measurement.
{"formula": "LaPdIrO6", "space_group": "P-31c", "property": "altermagnetism and spin splitting", "method": {"name": "r²SCAN", "program": "dft", "known_error": "Its classing of a given order agreed with a second analysis for all 137 antiferromagnets in our tests, so it is as sure as the calculated order and structure."}, "notes": ["The values leave out spin–orbit coupling.", "The remaining notes are on the crystal's structure and ground state.", "The ground state's two gaps alone don't show whether spin–orbit coupling has inverted the bands.", "With spin–orbit coupling a gap in r²SCAN is usually too narrow, unless the bands are inverted, so it needn't be nearer the real one than the gap without.", "The magnetic orders were compared without spin–orbit coupling, which is strong on Ir, and can change which is lowest.", "r²SCAN can choose the wrong magnetic order, or give one to a crystal that really has none."], "caution": "The crystal's structure or ground state is in some doubt; see the notes after the results.", "structure": {"cell": {"a": 5.227, "c": 10.296}, "sites": [["La", "2b", 0, 0, 0], ["Pd", "2c", "1/3", "2/3", 0.25], ["Ir", "2d", "2/3", "1/3", 0.25], ["O", "12i", 0.006, 0.3711, 0.6451]], "relaxed_in": "r²SCAN", "starting_structure": "a calculated one from the Alexandria database"}, "values": {"is_altermagnet": false, "largest_spin_moment_within_a_sphere_μB": 0.79}, "ground_state": {"method": "r²SCAN", "program": "dft", "energy_above_hull_meV_per_atom": 19, "magnetic_order": "antiferromagnetic"}, "notes_on_the_results": {"notes": ["In the calculated order, spins are parallel out to 5.23 Å, and opposed in all of the Ir–Ir pairs at 5.97 Å and in all at 7.93 Å. The real crystal's pattern can be another.", "It isn't an altermagnet, since an inversion takes one spin's atoms to the other's, which makes the two spins' bands the same at every k-point. None of the orders that were searched is one.", "The remaining notes are on the crystal's structure and ground state.", "Without a U, the gap in r²SCAN of a compound with moments on an open d shell can be several times too narrow."]}}